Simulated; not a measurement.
{"property": "binding of a point defect to a dislocation", "host": "SiC", "host_structure": "zinc-blende", "dislocation": "30° Shockley partial", "burgers_vector": "1/6⟨112⟩, 1.78 Å long", "line": "⟨110⟩", "glide_plane": "{111}", "core": "Si core", "form": "glide set, with its core atoms paired along the line", "defect": "interstitial Si", "series": ["Interstitials at the 30° Shockley partial (Si core) in 3C-SiC, by defect", "Interstitial Si at the dislocations of 3C-SiC, by dislocation"], "definition": "The defect's energy in the perfect crystal less that at its best place found at the core, each over the same cell without it, so that a positive value means attraction. The defect is defined by the atoms added and removed, and may take any shape. The main value has the Fermi level at the middle of each method's own gap, and on each side the charge that HSE06 makes stable there, among those found. The cores' own bands keep their filling.", "cell": "A periodic cell of 576 atoms, 12.3 Å long along the line, has two straight dislocations of opposite sign, joined by a ribbon of intrinsic stacking fault. Each lies 15 Å from the nearest other, and the cell was strained to cancel its mean stress, except along the line. The two cores are chemically unlike. One dislocation takes the defect.", "method": "Plane-wave PAW DFT in our DFT code, at 0 K, with no vibrations or spin–orbit coupling. Every run has a cutoff of 330 eV (the middle of its fade, and below the program's default for many elements) and Gaussian smearing of 0.01 eV. r²SCAN relaxed the structures, at its own lattice. The values in HSE06 and a dielectric-dependent r²SCAN hybrid (15.3% exact exchange, which is 1/ε∞ in r²SCAN) are single points on those. Each supercell's energy follows our DFT code's search for lower electronic states, magnetic ones included. The reference is a perfect supercell of 576 atoms with the same length along the line. Forces are under 0.02 eV/Å, at the k-point (¼, ¼, ¼). Charged cells have Kumagai and Oba's correction, with r²SCAN's static permittivity (a mean of 9.8), and the two cells are aligned by the potential at the atoms farthest from the cores. A charge counts only where our own test finds its carriers bound to the defect, and not spread through the cell or along a core. A carrier that only a hybrid's own relaxation would trap is missed.", "search": "At the core the learned potential PET-MAD made 96 relaxations, from unlike hollows and other places and from random leaps. At each charge of the main search another learned potential relaxed 76 starts. In 136 more in all, the interstitial had changed places with a near atom. DFT relaxed 17 structures: the lowest of those, and at other charges its own lowest and some with a bond opened. The perfect crystal was searched likewise, with 15 in DFT.", "known_errors": "This kind of calculation missed its small check against measurements. In Si, r²SCAN binds neutral O 44% and neutral B 90% more strongly than measured, and neutral Au 53% more weakly, though measurements average over sites. A weaker check of sites, mostly against images of nitride alloys, passed with 9 of 10: in eight cases in GaN, AlN and diamond (four from one experiment) r²SCAN puts the solute on the observed side of the core, as its size alone would, and in GaN it picks the dislocation that gathers more Al, but not the one that gathers more Mg. Binding energies in other hosts, and the charge levels, are unchecked. In 15 repeats, a cell with 1.8 times the atoms changed r²SCAN's binding by 0.025 eV (3%) on average, and by up to 0.08 eV (20%) for a charged dopant in GaAs. In 5, a longer line changed it by 0.016 eV (1%) on average. In 29 random cases, two searches from different seeds, one twice as wide and neither with exchanges of atoms, gave main values within 0.05 eV in 25. For a vacancy and an interstitial in SiC they differed by 0.6 and 0.7 eV (19 and 66%). In 6 cases the energy at some charge differed by over 0.1 eV, so the other charges and the levels are less sure. On 67 bindings in 14 semiconductors, r²SCAN in VASP differed by 0.024 eV (2%) on average, and at most by 0.18 eV (43%), for Cu in InP. That leaves out five in which VASP ended in another spin state, and those in which it gave no value. In 58 tests of r²SCAN, PBEsol and RPBE on small cells, these settings gave forces within 0.5% of those at 600 eV with the default cores.", "doubts": ["Some of these results are doubtful; see the notes after them."], "charge": {"at_the_core": 2, "in_the_perfect_crystal": 3}, "binding_energy_eV": {"r²SCAN": 1.75, "HSE06": 1.63, "dielectric-dependent r²SCAN hybrid": 1.77}, "agreement": "All find attraction. They span 0.14 eV, or 8% of their mean size.", "by_charge": {"+3": {"r²SCAN at the core": "not calculated", "r²SCAN in the perfect crystal": "a central Si with 4 C at 1.83–1.84 Å, 1.0 μB"}, "+2": {"r²SCAN at the core": "a central Si with 2 C + 1 Si at 1.76–2.15 Å, 0.0 μB", "r²SCAN in the perfect crystal": "a central Si with 4 C at 1.83–1.84 Å, 0.0 μB", "binding_eV": {"r²SCAN": 2.17, "HSE06": 2.26}}, "+1": {"r²SCAN at the core": "a central Si with 2 C + 1 Si at 1.75–2.12 Å, 1.0 μB", "r²SCAN in the perfect crystal": "a central Si with 4 C at 1.83–1.84 Å, 1.0 μB", "binding_eV": {"r²SCAN": 2.84, "HSE06": 3.03}}, "0": {"r²SCAN at the core": "a central C with 1 C + 2 Si at 1.48–2.03 Å, 0.0 μB", "r²SCAN in the perfect crystal": "2 Si + 2 C at 1.04–1.68 Å from the defect's middle, 0.0 μB", "binding_eV": {"r²SCAN": 3.09, "HSE06": 3.25}}, "−1": {"r²SCAN at the core": "not calculated", "r²SCAN in the perfect crystal": "leaves electrons in a band"}, "−2": {"r²SCAN at the core": "leaves electrons in a band", "r²SCAN in the perfect crystal": "leaves electrons in a band"}}, "charge_levels": {"about": "Transitions between the charges that count, in eV above the perfect crystal's valence edge, so with no shallow, hydrogen-like ones. HSE06 has only the charges that r²SCAN makes stable, or nearly so, in or near its gap, at the core or in the crystal. The core's are given only within the window in which the clean core stays neutral, as judged by the clean array's bands and by opening a bond to trap two carriers.", "r²SCAN": {"crystal's_gap": 1.72, "in_the_perfect_crystal": {"+3/+2": 1.28, "+2/0": 1.42}, "window": [0.49, 1.72], "at_the_core": {"+2/+1": 0.82, "+1/0": 1.11}, "binding_eV_with_the_Fermi_level_at_the_window's_ends": [1.38, 3.09]}, "HSE06": {"crystal's_gap": 2.23, "in_the_perfect_crystal": {"+3/+2": 1.74, "+2/0": 1.85}, "window": [0.77, 2.23], "at_the_core": {"+2/+1": 1.2, "+1/0": 1.51}, "binding_eV_with_the_Fermi_level_at_the_window's_ends": [1.29, 3.25]}}, "by_place": {"about": "r²SCAN's binding at each unlike place that it relaxed, with the charge 0 there and in the perfect crystal.", "columns": ["x from the core's middle (Å)", "y", "the clean site's volume (% over the crystal's)", "nearest atoms", "binding (eV)"], "rows": [[-0.4, -2.0, 4.3, "a central C with 1 C + 2 Si at 1.48–2.03 Å", 3.09], [-0.2, -1.9, 4.3, "a central Si with 1 C + 1 Si at 1.75–2.07 Å", 2.86], [-0.5, -1.6, 3.9, "a central Si with 2 C + 1 Si at 1.77–2.12 Å", 2.84], [-0.4, -1.4, 4.0, "a central Si with 2 C + 1 Si at 1.81–2.10 Å", 2.66], [0.4, -0.4, 6.8, "a central Si with 3 C + 5 Si at 2.06–2.50 Å", 1.92]]}, "structures_in_r²SCAN": {"about": "Of the main states. Atoms are given in Å from the middle of the defect, with z along the line, and at the core y normal to {111}. The crystal's nearest neighbours are 1.89 Å apart. An interstitial's clean site is the six nearest atoms of the clean cell.", "clean_core": {"period_ang": 6.16, "in_6.16_ang_of_line": {"rings_of_3_4_5_or_7_atoms": {"5": 3}, "atoms_without_their_four_usual_neighbours": {"Si bonded to 3 C and 1 Si": 2}}, "shortest_and_longest_bonds_ang": {"Si–C": [1.84, 2.0], "Si–Si": [2.37, 2.37]}, "least_and_greatest_bond_angle_deg": [91, 124]}, "at_the_core": {"ang_from_the_core's_middle": 1.5, "side": "away from the extra half-plane (stretched)", "clean_site's_Voronoi_volume_percent_over_the_crystal's": 4.9, "electron's_potential_energy_at_the_clean_site_over_the_far_atoms'_eV": -0.08, "nearest_atoms": "a central Si with 2 C + 1 Si at 1.76–2.15 Å", "host_atoms_that_moved_over_0.3_bonds": 2, "moment_added_to_the_cell_muB": 0.0, "charge_correction_eV": 0.37, "atoms": ["Si 0.01 0.01 0.01", "C 0.53 -1.48 0.78", "C -0.82 1.08 1.39", "Si -1.06 -0.51 -1.78", "Si 0.78 2.00 0.94", "Si -0.67 -0.90 2.06", "C -1.11 1.35 -1.83", "Si 2.30 -0.80 0.78", "Si 0.63 1.94 -1.67", "Si -1.93 1.88 -0.20", "C 2.39 1.13 0.97", "C 0.23 -1.29 -2.81", "Si 2.08 -0.73 -2.42", "C -2.63 -1.36 -1.42", "C 2.24 1.16 -2.16", "C -2.47 -1.38 1.76", "Si 0.30 -3.30 0.45"]}, "in_the_perfect_crystal": {"nearest_atoms": "a central Si with 4 C at 1.83–1.84 Å", "host_atoms_that_moved_over_0.3_bonds": 0, "moment_added_to_the_cell_muB": 1.0, "charge_correction_eV": 0.89, "atoms": ["Si 0.00 0.00 0.00", "C -0.87 0.58 1.50", "C -0.87 0.58 -1.51", "C 1.74 0.58 0.00", "C 0.00 -1.83 0.00", "Si 0.97 1.36 1.68", "Si 0.97 1.36 -1.68", "Si -1.94 1.36 0.00", "Si -0.98 -1.39 1.70", "Si -0.98 -1.39 -1.70", "Si 1.97 -1.39 0.00"]}}, "notes_on_the_results": {"doubts": ["Our DFT code warned of gap_may_close in HSE06 and the dielectric-dependent r²SCAN hybrid.", "Our DFT code warned of replaced_spins in r²SCAN."]}, "run_times": ["r²SCAN relaxation of the host alone in the dipole's cell, with a search for lower electronic states, in our DFT code (576 atoms): 290 s on 16 vCPUs (AMD EPYC).", "a search of a defect's sites and shapes, with the learned potential PET-MAD, 2 runs (576 atoms): 575 to 751 s each on 16 vCPUs (AMD EPYC).", "r²SCAN relaxation of the defect in the dipole's cell, with a search for lower electronic states, in our DFT code, 17 runs (577 atoms): 19 to 34 s each on one H100.", "relaxations with a learned potential, and not DFT, 16 runs (577 atoms): 7 to 42 s each on one shared H100.", "HSE06 single point of the defect in the dipole's cell, with a search for lower electronic states, in our DFT code, 3 runs (577 atoms): 29 to 31 s each on one H100.", "HSE06 single point of the host alone in the dipole's cell, with a search for lower electronic states, in our DFT code (576 atoms): 27 s on one H200.", "r²SCAN relaxation of carriers that the clean core traps, in the dipole's cell, with a search for lower electronic states, in our DFT code, 2 runs (576 atoms): 298 to 303 s each on 16 vCPUs (AMD EPYC).", "HSE06 single point of carriers that the clean core traps, in the dipole's cell, with a search for lower electronic states, in our DFT code (576 atoms): 28 s on one H200.", "dielectric-dependent r²SCAN hybrid single point of the defect in the dipole's cell, with a search for lower electronic states, in our DFT code (577 atoms): 38 s on one H100.", "dielectric-dependent r²SCAN hybrid single point of the host alone in the dipole's cell, with a search for lower electronic states, in our DFT code (576 atoms): 38 s on one H200.", "r²SCAN relaxation of the host alone in the perfect supercell, with a search for lower electronic states, in our DFT code (576 atoms): 245 s on 16 vCPUs (AMD EPYC).", "r²SCAN relaxation of the defect in the perfect supercell, with a search for lower electronic states, in our DFT code, 15 runs (577 atoms): 18 to 37 s each on one H100.", "HSE06 single point of the defect in the perfect supercell, with a search for lower electronic states, in our DFT code, 4 runs (577 atoms): 30 to 58 s each on one H100.", "HSE06 single point of the host alone in the perfect supercell, with a search for lower electronic states, in our DFT code (576 atoms): 29 s on one H200.", "dielectric-dependent r²SCAN hybrid single point of the defect in the perfect supercell, with a search for lower electronic states, in our DFT code (577 atoms): 46 s on one H100.", "dielectric-dependent r²SCAN hybrid single point of the host alone in the perfect supercell, with a search for lower electronic states, in our DFT code (576 atoms): 36 s on one H200."]}